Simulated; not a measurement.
{"formula": "V2Ni3Si", "space_group": "R-3m", "property": "electric field gradients and quadrupole couplings", "method": {"name": "r²SCAN", "program": "our DFT code", "known_error": "In our tests on 74 crystals, none a known magnet or with a U, 83 quadrupole couplings lay typically 10% from the measured ones, but small ones can be far off, and in four salts with nearly degenerate d orbitals Fe's Mössbauer splittings were mostly 1.6 to 3 times too large."}, "notes": ["The gradients are for atoms at rest. Vzz is the tensor's principal value of largest size. A coupling is the size of eQVzz/h, for the isotope's tabulated quadrupole moment Q (Stone, IAEA, INDC(NDS)-0833, 2021).", "The gradient at Ni is less sure than the known error says. In our repeats of gradients over 0.3 × 10²¹ V/m² that passed our other checks, our DFT code's and VASP's sizes differed by over a quarter at 17 of 48 sites of Ni and 12 of 44 of Ir, against 4% of all others.", "The gradients are those of the magnetic state, whose order, uneven filling of the orbitals or slight distortion can give a site a gradient or an asymmetry that the structure's symmetry forbids. Where it makes a site's atoms differ, the largest is given. An NQR line leaves out the hyperfine field of that order, which would split it.", "The remaining notes are on the crystal's structure and ground state.", "r²SCAN can give a metal moments that are too large, or that the real one lacks, and can choose the wrong order.", "r²SCAN's large moments on V made several metals' volumes over 5% too large in our tests."], "caution": "Some of these results are doubtful; see the notes after them.", "values": {"sites": {"V": {"Vzz_1e21_V_per_m2": -0.78, "asymmetry": 0.0, "Vzz_axis": "along c (towards a neighbouring V)", "isotope": "51V", "quadrupole_coupling_size_MHz": 0.981, "highest_NQR_line_MHz": 0.21}, "Ni": {"Vzz_1e21_V_per_m2": 1.52, "asymmetry": 0.78, "isotope": "61Ni", "quadrupole_coupling_size_MHz": 5.94, "highest_NQR_line_MHz": 3.25}, "Si": {"Vzz_1e21_V_per_m2": -2.36, "asymmetry": 0.0}}}, "structure": {"cell": {"a": 4.692, "c": 11.091}, "sites": [["V", "6c", 0, 0, 0.3772], ["Ni", "9d", 0.5, 0, 0.5], ["Si", "3a", 0, 0, 0]], "relaxed_in": "r²SCAN", "starting_structure": "a calculated one from the Alexandria database"}, "ground_state": {"method": "r²SCAN", "program": "our DFT code", "energy_above_hull_meV_per_atom": 0, "magnetic_order": "antiferromagnetic"}, "notes_on_the_results": {"notes": ["By Löwdin's projections, V's d orbitals hold 3.93 electrons, and dxy + dx²−y² − (dxz + dyz)/2 − dz² is +0.05, with z along the axis of Vzz. These counts move charge from anions to cations, so they compare only between sites with like neighbours, and to about 0.03 electron. A positive imbalance makes Vzz more positive, but uneven p orbitals, which aren't counted, often outweigh it.", "At Ni and Si, a coarser mesh of k-points may change the gradient by up to a quarter, or by 0.04 × 10²¹ V/m² where it is small."]}, "run_times": {"this_property": ["Our DFT code, r²SCAN single point with electric field gradients, 2 runs (12 atoms, spin-polarised): 21 s (784 k-points) and 33 s (1,372 k-points) on 16 vCPUs (AMD EPYC).", "Our DFT code, r²SCAN single point (12 atoms, 864 k-points, spin-polarised): 30 s on 16 vCPUs (AMD EPYC).", "Together these used 22 vCPU-minutes."]}}